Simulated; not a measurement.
{"formula": "La2Ag3AuSn4", "space_group": "P-4m2", "property": "Mössbauer parameters", "of": {"nucleus": "119Sn"}, "method": {"name": "r²SCAN", "program": "dft", "known_error": "In our tests its isomer shifts missed 27 measured ones by 0.12 mm/s on average, and its splittings were typically a quarter off, and too large for tin(II)."}, "notes": ["The parameters are for atoms at rest. Velocities are for the γ ray of 23.87 keV. The splitting has the sign of eQVzz, for the excited level's tabulated quadrupole moment Q of −132 mb (Stone, IAEA, INDC(NDS)-0833, 2021). A site's number counts its element's sites in the structure's order.", "The isomer shift is against CaSnO₃ or SnO₂, from the density at the nucleus by a straight line that is fitted to the measured shifts of 27 sites. How well it ranks similar crystals hasn't been tested.", "Spin–orbit coupling is left out, which can move the gradients at and beside Au and Sn. In our tests it moved some heavy elements' by next to nothing, and Bi's in Bi₂Se₃ by over half."], "structure": {"cell": {"a": 4.62, "c": 11.521}, "sites": [["La", "2g", 0, 0.5, 0.2365], ["Ag", "1a", 0, 0, 0], ["Ag", "2g", 0, 0.5, 0.6389], ["Au", "1b", 0.5, 0.5, 0], ["Sn", "1c", 0.5, 0.5, 0.5], ["Sn", "1d", 0, 0, 0.5], ["Sn", "2g", 0, 0.5, 0.8687]], "relaxed_in": "r²SCAN", "starting_structure": "a calculated one from the Alexandria database"}, "values": {"sites": {"Sn1": {"isomer_shift_mm_per_s": 2.15, "quadrupole_splitting_mm_per_s": 1.32, "Vzz_1e21_V_per_m2": -15.9, "asymmetry": 0, "Vzz_axis": "along c"}, "Sn2": {"isomer_shift_mm_per_s": 2.14, "quadrupole_splitting_mm_per_s": 1.36, "Vzz_1e21_V_per_m2": -16.4, "asymmetry": 0, "Vzz_axis": "along c"}, "Sn3": {"isomer_shift_mm_per_s": 1.72, "quadrupole_splitting_mm_per_s": 0.23, "Vzz_1e21_V_per_m2": -2.77, "asymmetry": 0.03, "Vzz_axis": "at right angles to c"}}, "mean_isomer_shift_mm_per_s": 1.93}, "ground_state": {"method": "r²SCAN", "program": "dft", "energy_above_hull_meV_per_atom": 30, "magnetic_order": "none"}, "notes_on_the_results": {"notes": ["By Löwdin's projections, Sn1's valence shell holds 1.55 s and 2.94 p electrons, of which the p orbital along the axis of Vzz holds 1.18 electrons, and the two across it 0.88 each on average; Sn2's valence shell holds 1.55 s and 2.94 p electrons, of which the p orbital along the axis of Vzz holds 1.18 electrons, and the two across it 0.88 each on average; Sn3's valence shell holds 1.46 s and 3.27 p electrons, of which the p orbital along the axis of Vzz holds 1.11 electrons, and the two across it 1.08 each on average. These counts move charge from anions to cations, so they compare only between sites with like neighbours, and to about 0.03 electron. In our tests such counts followed large changes of a gradient, but not always those of about 10%. In a few test crystals an s electron was worth about +3.6 mm/s of shift, and a p electron −0.4."]}, "run_times": {"this_property": ["r²SCAN single point with electric field gradients, 2 runs (10 atoms): 21 s (768 k-points) and 31 s (1,620 k-points) on 16 vCPUs (AMD EPYC).", "r²SCAN single point (10 atoms, 384 k-points): 41 s on 4 vCPUs (AMD EPYC).", "Together these used 17 vCPU-minutes."]}}